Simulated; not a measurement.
{"fragment": "CH2CH2OH", "formula": "C2H5O", "covered_by": "CH2CHCH2*, 3 in the cell, or 2.7 a nm²", "face": "Mo(110)", "about": "Part of a network of reactions for the thermal atomic layer deposition of Mo on itself. The slab was cut from the crystal at rev-vdW-DF2's lattice (a = 3.149 Å), and is 6.7 Å thick, with its lowest 50% of atoms held. In rev-vdW-DF2's tests of this slab with Cl, CO and an adatom, a finer k-mesh than the energies' moved an energy of adsorption by up to 0.03 eV (1.5%), a wider cell (where the site was the same) by 0.02 eV (0.8%), and more held layers by 0.02 eV (0.9%), where the percentages are of those energies' mean size. ", "method": "Plane-wave PAW DFT in our DFT code. rev-vdW-DF2 made the structures and vibrations, from starts that learned potentials proposed, and r²SCAN+rVV10, optB88-vdW and RPBE are single points on those structures. optB88-vdW is close kin to rev-vdW-DF2, so their agreement shows little. RPBE has no dispersion, so it binds large fragments too weakly, to the slab and to each other. A star marks what is adsorbed. Energies are electronic, with no zero-point energy unless they say so. PET-MAD ran with D3 dispersion. The slab is Mo64, with its lowest 32 atoms held, in a cell of 1.12 nm² by 22.5 Å, with a dipole correction. Its k-mesh is 2×2 shifted for structures and 3×3 for energies, which are extrapolated from a Gaussian smearing of 0.2 eV. Each energy had a search for lower electronic states. rev-vdW-DF2's also tested for a magnet, and the other methods have spin only where it found one. In a bond or a structure the slab's atoms are marked (s) and the layer's (l), and z is from the slab's highest atom under the layer alone. Atoms count as bonded within 1.22 times the sum of their covalent radii plus 0.1 Å, and hollows of different stacking aren't told apart. Wavenumbers are with the slab held still, so by the reduced mass the stretch of a bond to one of its atoms is too low, by up to about half where that atom is much the lighter. The layer is held still too, so the stretch of a heavy atom's bond to one of its light atoms can be several times too low. The layer's copies are spectators, and whatever the equation names is added to them. Every structure has that same count, which stay whole on the slab but are arranged anew, and its energy is taken against the layer alone, as its own search arranged it, which needn't be the lowest way. What is added can squeeze the spectators into the rest of a small cell, which can cost more than on a wide face at this coverage. Only a metal atom that is added, bare or in a complex, may bond to spectators, and not if one of its ligands is their like. Any other bond to one counts as another species, and so as another step. Whether such a layer would form, or last at a process's temperature, isn't tested here.", "the_layer_alone_in_rev-vdW-DF2": {"copies_by_their_bonds": {"C to 1 Mo; C to 2 Mo; C to 3 Mo; H to 1 Mo (×2)": 2, "C to 1 Mo; C to 3 Mo (×2); H to 1 Mo (×2)": 1}}, "known_errors": ["Against 9 binding energies of H, O and small molecules on Ru, Rh and Ir, derived from measurements, the mean absolute error was 0.33 eV (29% of the mean size) in rev-vdW-DF2, 0.49 (43%) in r²SCAN+rVV10, 0.33 (29%) in optB88-vdW and 0.29 (25%) in RPBE. In rev-vdW-DF2, all of them were too strong. RPBE's error is mostly that of NH₃ and two alkanes, which it binds too weakly or not at all. In rev-vdW-DF2, 7 differences between them of over 0.2 eV (0.61 on average) were 25% off, and 100% had the right sign. So rev-vdW-DF2 missed our pass mark (0.2 eV and 25%, with differences under 50% off and 85% right in sign). Trends between faces are barely tested. No measured case had a halogen, a precursor or a large ligand, or was on Mo or a compound.", "That check is of clean faces. Among spectators only two values were checked, water's binding among O on Ru and CO's barrier to burning among O on Rh (with 0.44 of a layer, against the measured 0.5), and the mean absolute error was 0.18 eV (20% of the mean size) in rev-vdW-DF2, 0.33 (37%) in r²SCAN+rVV10, 0.18 (21%) in optB88-vdW and 0.27 (30%) in RPBE. These are too few for a pass.", "A lower arrangement may exist. A fragment that is no step's reactant has seldom had such a start.", "Of 161 random states and tops on covered faces, a search twice as long from another seed found one lower by over 0.1 eV for 29 (18%), by 1.12 eV at most, and only a higher one for 25. It found one for 1 of the 2 that had none.", "In 14 random cases with no spin in the narrower cells, VASP's r²SCAN+rVV10 gave the saddles' heights over their two ends within 0.008 eV of this program's on average (1.0% of their mean size), and 0.04 eV at worst."], "search": "The learned potential PET-MAD relaxed 72 starts, and then 32 changes to the lowest. One more had DFT's state on the clean face, held while the spectators settled. Some were set aside, as it bonded to a spectator (5 starts); a spectator broke up (5 starts); it broke up (3 starts). Another learned potential relaxed the lowest again. DFT relaxed 6 of the proposed structures.", "reaction": "2 CH4(g) + H2O(g) → CH2CH2OH* + 2.5 H2(g)", "its_energy_eV": {"covered": {"rev-vdW-DF2": 1.34, "r²SCAN+rVV10": 1.37, "optB88-vdW": 1.27, "RPBE": 2.79, "range": "1.52 eV, 90% of their mean size (0.10 eV without RPBE)", "signs": "agree"}, "clean": {"rev-vdW-DF2": 0.9, "r²SCAN+rVV10": 0.91, "optB88-vdW": 0.89, "RPBE": 2.19}}, "rise_from_the_clean_face_eV": {"rev-vdW-DF2": 0.45, "r²SCAN+rVV10": 0.46, "optB88-vdW": 0.39, "RPBE": 0.6, "range": "0.21 eV, 44% of their mean size (0.07 eV without RPBE)", "signs": "agree"}, "in_rev-vdW-DF2": {"bonded": "C to 2 Mo; O to 1 Mo", "bonded_on_the_clean_face": "C to 2 Mo; H to 1 Mo; O to 2 Mo", "bonds_to_the_slab_Å": {"C1–Mo(s)": [2.4, 2.4], "O7–Mo(s)": [2.23]}, "own_bonds_Å": {"C1–H2": 1.13, "C1–H3": 1.11, "C1–C4": 1.51, "C4–H5": 1.1, "C4–H6": 1.1, "C4–O7": 1.47, "O7–H8": 0.98}, "bader_charge_e": -0.53, "bader_charges_e": {"C1": -0.39, "H2": -0.03, "H3": -0.0, "C4": 0.41, "H5": 0.0, "H6": 0.0, "O7": -1.09, "H8": 0.56}, "work_function_eV": {"the_layer_alone": 3.64, "with_it": 3.19}, "wavenumbers_cm-1": "114 143 182 244 264 305 362 396 560 835 886 965 1077 1122 1161 1222 1344 1365 1434 2654 2904 2912 2954 3581", "to_the_nearest_spectators_Å": ["H8–H(l) 2.23", "C1–H(l) 2.52", "H2–H(l) 2.99"], "structure_Å": "C1 0.00 0.00 1.95; H2 0.99 0.54 2.03; H3 -0.70 0.75 2.37; C4 0.08 -1.23 2.83; H5 -0.45 -1.11 3.80; H6 1.13 -1.50 3.03; O7 -0.56 -2.37 2.15; H8 -0.43 -3.20 2.64; Mo(s) -1.35 0.06 -0.03; Mo(s) 1.30 0.02 -0.06; Mo(s) -0.52 -2.53 -0.07; H(l) 0.80 -4.93 1.95; H(l) -2.37 -0.77 2.36; H(l) 2.63 2.88 2.92"}, "run_times": ["a search for a fragment's layers with the learned potential PET-MAD (128 atoms): 2,305 s on 16 vCPUs (AMD EPYC).", "anneals by molecular dynamics, and relaxations with a learned potential, and not DFT (88 atoms): 115 s on one shared H100.", "relaxations with a learned potential, and not DFT, 2 runs (88 to 96 atoms): 1 to 2 s each on one shared H100.", "rev-vdW-DF2 relaxation of a slab in our DFT code, 10 runs (88 to 96 atoms): 65 to 527 s each on 16 vCPUs (AMD EPYC, Intel Xeon).", "rev-vdW-DF2 single point on a slab in our DFT code, with a search for lower electronic states, 4 runs (88 to 96 atoms): 32 to 511 s each on 16 vCPUs (AMD EPYC, Intel Xeon).", "a search for a fragment's poses with the learned potential PET-MAD (72 atoms): 413 s on 16 vCPUs (AMD EPYC).", "a search for a fragment's poses among spectators with the learned potential PET-MAD (96 atoms): 557 s on 16 vCPUs (AMD EPYC).", "a search for spectators' places around a held fragment with the learned potential PET-MAD (96 atoms): 158 s on 16 vCPUs (Intel Xeon).", "r²SCAN+rVV10 single point on a slab in our DFT code, with a search for lower electronic states, 2 runs (88 to 96 atoms): 117 to 223 s each on 16 vCPUs (AMD EPYC, Intel Xeon).", "optB88-vdW single point on a slab in our DFT code, with a search for lower electronic states, 2 runs (88 to 96 atoms): 44 to 58 s each on 16 vCPUs (AMD EPYC).", "RPBE single point on a slab in our DFT code, with a search for lower electronic states, 2 runs (88 to 96 atoms): 41 to 197 s each on 16 vCPUs (AMD EPYC, Intel Xeon).", "rev-vdW-DF2 force constants of an adsorbate by finite differences in our DFT code, 2 runs (96 atoms): 500 to 1,201 s each on 16 vCPUs (AMD EPYC, Intel Xeon)."]}